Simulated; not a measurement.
{"series": "The residual resistivity of amorphous Ta–Si", "what_changes": "the share of Si", "about": "These values are gathered from the members' own records, and the series may have further members that aren't given here. A pair of members is compared in the methods that have both. The methods disagree on it if two put it in opposite orders, each by more than any stated margin, and it's otherwise too close to tell if one is within that margin. Signs are counted likewise. A percentage is null where the mean size is within the margin. Agreement between methods doesn't show that they're right.", "quantities": [{"quantity": "the residual resistivity, in µΩ·cm", "methods_and_checks": ["The Kubo–Greenwood formula on plane-wave DFT in VASP, with our own extrapolation from an added scattering rate η to none, in three glasses of about 140 atoms that a learned potential quenched, with their atoms at rest after relaxations by a learned potential and then PBEsol. The cells' scatter leaves a value unsure by several per cent or more, in all the methods alike, so close members' order is unsure. We haven't tested the size of the glass's cell, or the speed of its quench. This method missed its lab check on glasses. r²SCAN (or PBEsol, for one with moments) was off by a factor of 1.5 on average, where our limit for passing is 1.35, against the measured resistivities of 14 amorphous alloys of transition metals with Si, Al or N. It was too low for 12 of them, and sevenfold too low for the richest in Si. It also put two of Ti with Si in the wrong order, among three pairs that differ only in composition. All were of two elements, only one had N, and none had Cu, Ru, Rh, Ir, B, C, O or two transition metals."], "members": [{"member": "33.3 at.% Si", "r²SCAN": 184.0, "PBEsol": 176.0, "LDA": 173.0}, {"member": "66.7 at.% Si", "note": "In our lab check, glasses with 65% of Si or more came out too low, by up to sevenfold.", "r²SCAN": 189.0, "PBEsol": 179.0, "LDA": 179.0}], "agreement": {"margin": 10.0, "all methods": {"on_each_member's_sign": {"agree": 2, "disagree": 0}, "on_each_pair's_order": {"agree": 0, "disagree": 0, "too_close_to_tell": 1}}, "PBEsol against r²SCAN": {"on_each_member's_sign": {"agree": 2, "disagree": 0}, "on_each_pair's_order": {"agree": 0, "disagree": 0, "too_close_to_tell": 1}, "mean_difference": -9.0, "mean_absolute_difference_as_percent_of_the_mean_size": 4.8, "mean_absolute_difference_in_changes_between_members_as_percent_of_their_mean_size": null}, "LDA against r²SCAN": {"on_each_member's_sign": {"agree": 2, "disagree": 0}, "on_each_pair's_order": {"agree": 0, "disagree": 0, "too_close_to_tell": 1}, "mean_difference": -10.5, "mean_absolute_difference_as_percent_of_the_mean_size": 5.6, "mean_absolute_difference_in_changes_between_members_as_percent_of_their_mean_size": null}}}]}